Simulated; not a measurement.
{"material": "amorphous Ti₅₇Te₄₃ oxide", "nominal_atomic_percent": {"O": 66.67, "Te": 14.33, "Ti": 19.0}, "how_its_cells_were_made": "The learned potential PET-MAD-S 1.6 cooled 6 melts of about 100 atoms (starting temperature 2800 to 3400 K) at 62 to 75 K/ps, with its pressure corrected to DFT's, to 45% of their starting temperature, and then to 300 K in a few ps. VASP, in r²SCAN+rVV10 without spin, then relaxed each glass's atoms and volume at 0 K. Springs kept the hot anions from pairing. So fast a quench leaves more disorder than a real glass has, and the composition may really crystallise or unmix.", "cell": "Number 4 of 6. One cell's values scatter about the glass's.", "atoms_in_the_cell": {"O": 66, "Te": 14, "Ti": 19}, "structure": {"method": "A learned potential's quench, last relaxed in r²SCAN+rVV10 by our DFT code.", "cubic_cell_side_angstrom": 10.986, "positions_angstrom": {"O": [[5.0, 1.26, 5.34], [3.51, 8.36, 2.16], [1.72, 10.2, 8.93], [3.02, 0.64, 7.14], [9.55, 8.47, 5.48], [0.04, 5.89, 10.01], [10.65, 3.07, 8.85], [0.94, 7.18, 5.33], [9.13, 6.54, 7.99], [2.2, 7.72, 9.43], [6.74, 2.92, 10.67], [4.6, 9.0, 5.58], [3.32, 6.54, 4.12], [2.03, 1.84, 1.89], [9.24, 10.2, 0.82], [6.94, 8.97, 0.65], [5.72, 9.98, 2.96], [2.76, 9.75, 4.05], [4.85, 5.11, 9.52], [8.3, 4.07, 1.52], [0.02, 0.96, 10.72], [4.82, 10.57, 0.19], [6.88, 5.31, 4.3], [4.59, 1.74, 9.5], [8.83, 3.42, 4.51], [7.04, 7.92, 6.15], [2.27, 4.89, 8.98], [8.44, 1.24, 7.37], [9.48, 1.88, 2.41], [4.29, 3.66, 7.53], [7.08, 8.91, 8.66], [8.74, 4.56, 9.86], [6.58, 3.03, 6.0], [6.67, 10.58, 6.86], [0.81, 10.19, 6.26], [2.62, 0.62, 10.84], [7.71, 0.9, 4.35], [9.58, 10.39, 9.02], [3.0, 3.55, 0.11], [4.61, 1.97, 1.38], [4.7, 5.06, 5.59], [6.87, 0.21, 9.8], [4.56, 3.55, 3.71], [4.54, 9.91, 8.58], [8.91, 6.04, 5.47], [0.22, 5.41, 7.09], [0.24, 3.46, 0.78], [4.55, 5.18, 1.91], [5.26, 7.31, 7.87], [4.87, 7.68, 10.59], [5.81, 7.34, 3.66], [10.94, 7.68, 1.28], [0.3, 1.81, 6.22], [0.0, 9.98, 3.59], [7.07, 0.8, 1.41], [0.09, 8.15, 7.8], [8.61, 7.38, 2.95], [9.1, 3.9, 7.11], [3.06, 6.39, 6.94], [2.12, 2.19, 9.09], [6.72, 5.39, 7.21], [1.56, 10.02, 1.51], [2.7, 2.81, 5.56], [7.21, 6.62, 9.76], [10.55, 5.32, 2.75], [2.06, 4.34, 2.65]], "Te": [[8.64, 3.06, 10.95], [9.57, 6.5, 1.54], [10.64, 10.09, 10.61], [1.64, 8.68, 2.91], [7.58, 10.08, 2.04], [1.88, 6.11, 10.34], [1.98, 1.03, 5.63], [5.82, 6.05, 10.85], [0.32, 3.52, 2.68], [2.16, 5.73, 5.43], [7.88, 2.51, 3.1], [1.86, 8.73, 7.74], [3.19, 0.24, 1.63], [10.17, 10.21, 5.22]], "Ti": [[3.62, 3.58, 1.95], [5.54, 9.01, 7.01], [7.88, 4.41, 5.76], [3.33, 0.33, 8.95], [7.85, 10.67, 8.45], [10.36, 6.95, 6.48], [1.42, 2.15, 10.87], [9.95, 2.32, 7.39], [5.75, 1.39, 0.01], [4.55, 3.06, 5.54], [4.79, 5.56, 7.42], [7.35, 7.0, 7.95], [10.16, 4.94, 8.61], [7.6, 7.06, 4.53], [4.55, 8.82, 3.63], [4.97, 5.59, 3.74], [5.73, 9.31, 10.23], [6.74, 1.15, 5.84], [3.5, 3.41, 9.21]]}}, "density": {"method": "The volume that VASP's r²SCAN+rVV10 gave after the learned potential's quench.", "known_error": "It was 4% from the measured density (root mean square) in 45 oxide glasses and dense films.", "g_per_cm3": 4.7}, "thermal_conductivity": {"method": "Calculated by the harmonic theory of Allen and Feldman, in r²SCAN+rVV10 without spin, by our plane-wave PAW DFT code. That relaxed the cell's atoms again at its volume, to 0.003 eV/Å, and found its force constants by perturbation theory, at 500 eV and Γ. They were interpolated to 4×4×4 wavevectors, with the long-ranged forces of the Born charges. A mode's diffusivity sums its couplings to the others by the heat flux, and we gave that sum's delta function a Gaussian's standard deviation of 1.1 meV, which is four spacings of the lower half of the modes. The modes have Bose–Einstein statistics, and the structure is frozen at every temperature. Anharmonicity, the long free paths of sound waves, any electrons' heat and a film's interfaces are left out.", "known_error": "It usually reads low, and it failed its check on films. For about 55 bulk oxide glasses at room temperature, it gave a median 0.8 of the measured value, and 0.65 to 1.1 for eight in ten. About a quarter of those were measured as diffusivities, which we multiplied by our own heat capacities. For 19 oxide and nitride films the median was 0.8 too, but that range was 0.5 to 1.6, and it predicted the changes between one laboratory's films no better than assuming none. In–Zn and In–Ga–Zn oxides read 0.45 to 0.75, and no oxide of Hf or Zr could be checked. Other temperatures are nearly unchecked, and the cold values can be much lower still, as Si₃N₄'s was at 100 K.", "at_300_k_w_per_m_k": 0.767, "along_x_y_and_z_at_300_k_w_per_m_k": [0.781, 0.799, 0.72], "by_temperature_w_per_m_k": {"100 K": 0.369, "150 K": 0.52, "200 K": 0.63, "250 K": 0.709, "300 K": 0.767, "400 K": 0.84, "500 K": 0.882, "600 K": 0.907}}, "dielectric_response": {"method": "Perturbation theory in r²SCAN+rVV10 by our DFT code, on a shifted 2×2×2 mesh, with the ions' part from the harmonic modes at Γ. One soft mode can dominate that part in a cell.", "known_error": "These weren't themselves checked against measurements. In 356 oxide cells both constants were a median 2% above those of a method in VASP, whose static constant erred by about 25% against measured oxides. That one was 1.6 to 1.8 times too high for five of nine films with much La or Zr, and only 0.4 to 0.6 of the four highest measured constants, those of Nb₂O₅, SrTa₂O₆, LaLuO₃ and a bismuth borate.", "electronic_dielectric_constant": 5.09, "static_dielectric_constant": 25.5, "mean_born_charges_e": {"O": -2.48, "Te": 4.5, "Ti": 5.31}}, "run_times": ["r²SCAN+rVV10 relaxation, perturbation theory with a field and Allen–Feldman sums in our DFT code (99 atoms): 637 s on 16 vCPUs (AMD EPYC)."]}